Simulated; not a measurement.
{"material": "amorphous SiO₂/largely crystalline HfO₂ with an oxide layer of 50% Nd and 50% U, at 3.6×10¹⁴ cations/cm²", "family": "thinner and thicker dipole layers between amorphous silica and largely crystalline hafnia", "design": {"dopant": "U", "codopant": "Nd", "share": 50, "cations": 4}, "added_cations_1e14_per_cm2": {"Nd": 1.81, "U": 1.81}, "method": "Learned potentials made this structure. NEP89 quenched the two films, and PET-MAD relaxed them, and then, with every mass set to 25 u, melted the middle of the stack at 5000 K, held it at 3200 K for 4.5 ps, cooled it to 1400 K in 9 ps and then to 100 K, and relaxed it. r²SCAN in our DFT code at 500 eV (PAW, Γ point, dipole correction) then relaxed it for up to 12 steps, towards 0.12 eV/Å. Atoms tagged 0 stayed where the potentials put them, and those tagged 2 moved as one body. The undoped stacks' and crystalline oxides' values were calculated beforehand in our DFT code, with the same PAW files. A threshold shift is the vacuum step of a blank, which is the same stack with a layer of HfO₂, less this stack's. The learned potential is poor for open 4f shells, so it melted La in place of Nd, and only the DFT relaxation tells the two apart. There Nd is trivalent, with its 4f electrons held in the core, so their levels are left out of the gap. The blank's layer has as many cations as this one. What HSE06 adds to the blank is taken from a blank with eight. No cell was tested for whether bonds still join the silica to the hafnia.", "check_against_measurements": "At this dose the method failed its check. With La, Al and Y, mean shifts from the blank were 0.165 V off, where predicting no shift gives 0.166, though the three came out in the measured order. From the stack with no layer, which wasn't the check's zero, they were 0.05 V off. The measured values were interpolated or scaled from other doses, and the other elements and quantities are unchecked at this one. No measured shift was compared for Nd. No measured shift was compared for U.", "limits": "There is no silicon channel, gate metal or fixed charge, and the layer was put at the interface by hand. The potentials have no explicit long-range electrostatics. PET-MAD's energies favour large dipoles more than r²SCAN's do, so it probably exaggerates differences between layers. The slab's free faces can set its gap. The melt's height is fixed by an assumed volume for each oxide, which the added thickness mostly repeats.", "note": "This is one small glass. Its step scatters from glass to glass by 0.6 to 1.2 V, depending on the layer, so only the mean of many is a prediction. A state's shares are as our DFT code divides it among the atoms, and another division would give other shares.", "caution": "Some of these results are doubtful; see the notes after them.", "zero_of_the_shifts": "The blank only adds HfO₂ to HfO₂, which should shift nothing, yet its vacuum step lies 0.21 ± 0.05 V from that of the stack with no layer, for an unknown cause. So the zero of these shifts is unsure by about that much, and those from the blank were mostly more negative than the measured ones.", "threshold_shift_of_all_cells_V": {"mean": -0.228, "standard_error": 0.063, "cells": 125, "mean_from_the_stack_with_no_layer": -0.016}, "r2SCAN": {"vacuum_step_hafnia_less_silica_eV": -1.532, "slab_gap_eV": 2.219, "highest_filled_state_shares": {"O": 0.9, "Si": 0.02, "Hf": 0.01, "Nd": 0.01, "U": 0.06}, "lowest_empty_state_shares": {"O": 0.09, "Si": 0.0, "Hf": 0.0, "Nd": 0.0, "U": 0.91}, "threshold_shift_V": -0.255, "largest_force_left_eV_per_angstrom": 0.293, "dopants": {"Nd": {"effective_coordination_number": 4.91, "oxygen_bond_angstrom": 2.331, "share_of_its_oxygens_on_Si": 0.09, "share_of_its_oxygens_on_Hf": 0.73}, "U": {"effective_coordination_number": 3.67, "oxygen_bond_angstrom": 1.954, "share_of_its_oxygens_on_Si": 0.33, "share_of_its_oxygens_on_Hf": 0.44}}, "Si_O_Si_bridges": 43, "oxygens_on_one_Si": 10, "O_O_bonds": 0}, "structure_from_the_learned_potentials": {"cell_angstrom": [10.5, 10.5, 28.0], "elements": "O O O O O Si Si O Si Si Si Si O O O O O O Si O O O Si O Si Si O Si Si O O O O O O Si O O O O Si O O O O Si Si Si O O O Si Si Si O O O O O O O Si O O O Si O O Si Si O O Hf O O O Hf Hf O O O O Hf O O Hf O O Hf O Hf O O O Hf O O O O O Hf Hf O O O O O O O Hf O O O O O O O Hf Hf Hf Hf O O O O O Hf O O Hf Hf O O Hf Hf O O Hf Hf O Hf Hf O O O O O Nd O O O O O O U U Nd", "tags": "0001110111010010110000111011001110100011000101001010110000100111100011111221121121211121112222111222211222222112111211222111222222121121121112211111111111111", "positions_angstrom": [[0.65, 7.372, 8.558], [7.923, 1.244, 8.787], [8.606, 9.774, 5.774], [8.708, 2.237, 12.478], [2.661, 0.335, 10.935], [7.506, 6.9, 9.983], [7.054, 9.508, 6.216], [6.227, 7.648, 10.612], [8.133, 2.814, 9.136], [6.279, 4.388, 10.926], [3.577, 5.791, 7.148], [2.165, 9.729, 14.705], [9.646, 9.429, 8.081], [1.666, 3.479, 5.222], [8.913, 7.71, 10.095], [0.365, 2.667, 7.32], [6.769, 2.026, 14.277], [3.643, 6.999, 10.749], [6.63, 6.561, 6.952], [2.725, 1.775, 6.843], [2.504, 6.864, 6.549], [7.392, 6.573, 8.396], [3.146, 0.985, 12.312], [0.405, 3.595, 12.224], [1.994, 3.933, 12.284], [6.426, 0.661, 8.524], [5.799, 0.466, 9.998], [9.931, 2.519, 11.478], [10.016, 9.482, 6.513], [9.395, 3.806, 5.449], [9.422, 3.117, 10.058], [7.521, 5.523, 10.915], [4.583, 9.314, 11.543], [0.58, 0.2, 6.33], [4.787, 1.101, 12.403], [1.262, 1.297, 7.333], [8.175, 3.65, 7.762], [7.003, 2.709, 5.522], [6.829, 3.182, 10.023], [2.392, 4.688, 10.929], [0.353, 3.848, 6.173], [1.536, 0.612, 8.761], [5.041, 6.431, 7.24], [2.842, 2.565, 12.352], [3.737, 4.37, 6.403], [4.862, 7.74, 11.541], [5.783, 1.675, 5.832], [3.136, 2.977, 5.838], [0.243, 1.188, 11.115], [4.432, 2.27, 5.105], [0.24, 5.87, 15.551], [7.929, 3.869, 6.175], [3.473, 5.527, 10.097], [1.207, 0.21, 10.282], [6.676, 9.743, 7.789], [6.801, 7.912, 6.047], [5.627, 1.62, 7.466], [6.175, 0.134, 5.39], [4.977, 4.914, 10.115], [0.434, 5.36, 6.79], [0.163, 8.031, 6.096], [10.14, 8.421, 9.278], [0.519, 9.253, 10.343], [5.873, 4.008, 12.428], [4.961, 7.32, 13.089], [0.928, 6.899, 7.003], [2.892, 5.455, 8.58], [7.207, 5.324, 6.065], [5.7, 10.489, 11.559], [8.38, 2.261, 14.108], [2.57, 4.676, 13.601], [8.804, 3.726, 14.613], [1.715, 6.358, 14.317], [1.604, 0.166, 20.882], [10.348, 8.271, 22.893], [6.851, 7.977, 19.069], [3.736, 0.923, 17.142], [3.351, 1.583, 21.366], [3.543, 6.357, 15.544], [10.428, 9.749, 18.374], [6.853, 0.213, 22.837], [0.775, 9.906, 15.434], [10.349, 6.831, 21.369], [7.011, 10.059, 12.375], [3.375, 2.238, 19.136], [8.595, 2.86, 18.768], [5.1, 7.946, 21.079], [3.059, 9.924, 18.548], [0.142, 5.94, 17.574], [10.137, 4.226, 18.443], [5.101, 9.419, 22.467], [8.612, 5.418, 20.883], [3.35, 0.214, 22.839], [8.597, 7.944, 21.081], [1.56, 8.745, 19.012], [1.556, 1.599, 17.168], [9.018, 0.865, 14.726], [6.847, 8.272, 22.895], [5.1, 2.697, 21.075], [6.852, 5.462, 22.838], [5.101, 4.169, 22.466], [1.446, 2.926, 18.628], [10.357, 7.272, 19.27], [10.353, 5.462, 22.843], [3.351, 5.464, 22.84], [3.351, 8.274, 22.893], [8.612, 0.166, 20.883], [1.603, 5.416, 20.883], [10.353, 0.212, 22.84], [4.631, 8.05, 15.001], [10.386, 1.864, 19.348], [8.601, 2.695, 21.08], [4.999, 2.508, 17.076], [1.586, 7.48, 17.418], [1.974, 4.777, 17.767], [1.6, 7.944, 21.082], [8.483, 9.522, 16.739], [5.352, 3.257, 18.809], [3.349, 6.834, 21.368], [6.848, 6.833, 21.369], [1.601, 9.419, 22.468], [2.494, 8.239, 14.111], [7.172, 4.241, 18.385], [3.36, 7.431, 19.31], [5.105, 0.17, 20.882], [10.352, 3.022, 22.89], [8.601, 9.418, 22.468], [6.849, 3.023, 22.892], [1.603, 2.694, 21.079], [1.603, 4.168, 22.468], [8.736, 8.453, 18.468], [3.353, 3.022, 22.892], [5.852, 4.597, 15.086], [3.321, 6.286, 17.56], [6.85, 1.585, 21.367], [8.898, 1.949, 17.119], [8.809, 6.844, 17.306], [8.604, 4.168, 22.467], [4.986, 8.934, 18.849], [6.839, 1.904, 19.335], [10.045, 0.427, 16.654], [10.352, 1.581, 21.366], [5.102, 5.419, 20.881], [9.012, 8.405, 13.912], [5.376, 10.455, 17.774], [4.758, 5.087, 18.136], [6.667, 7.503, 15.079], [6.654, 5.964, 16.978], [3.443, 9.822, 15.734], [2.339, 0.263, 13.484], [3.776, 1.936, 15.022], [5.856, 9.905, 14.882], [4.863, 7.773, 17.156], [0.39, 6.334, 12.911], [5.006, 3.141, 14.239], [7.61, 9.433, 14.47], [8.972, 5.773, 13.675]]}, "structure_after_r2SCAN": {"cell_angstrom": [10.5, 10.5, 28.0], "elements": "O O O O O Si Si O Si Si Si Si O O O O O O Si O O O Si O Si Si O Si Si O O O O O O Si O O O O Si O O O O Si Si Si O O O Si Si Si O O O O O O O Si O O O Si O O Si Si O O Hf O O O Hf Hf O O O O Hf O O Hf O O Hf O Hf O O O Hf O O O O O Hf Hf O O O O O O O Hf O O O O O O O Hf Hf Hf Hf O O O O O Hf O O Hf Hf O O Hf Hf O O Hf Hf O Hf Hf O O O O O Nd O O O O O O U U Nd", "tags": "0001110111010010110000111011001110100011000101001010110000100111100011111221121121211121112222111222211222222112111211222111222222121121121112211111111111111", "positions_angstrom": [[0.65, 7.372, 8.558], [7.923, 1.244, 8.787], [8.606, 9.774, 5.774], [8.765, 2.526, 12.322], [2.75, 0.252, 10.925], [7.556, 6.95, 9.96], [7.054, 9.508, 6.216], [6.357, 7.807, 10.615], [8.14, 2.822, 9.128], [6.308, 4.482, 10.913], [3.577, 5.791, 7.148], [2.299, 10.111, 14.456], [9.646, 9.429, 8.081], [1.666, 3.479, 5.222], [8.967, 7.73, 10.103], [0.365, 2.667, 7.32], [7.011, 2.519, 14.332], [3.794, 7.377, 10.34], [6.63, 6.561, 6.952], [2.725, 1.775, 6.843], [2.504, 6.864, 6.549], [7.392, 6.573, 8.396], [3.245, 1.26, 12.096], [0.523, 3.773, 12.012], [2.108, 4.105, 12.14], [6.426, 0.661, 8.524], [5.735, 0.378, 9.946], [10.049, 2.648, 11.362], [10.016, 9.482, 6.513], [9.395, 3.806, 5.449], [9.503, 3.129, 9.918], [7.568, 5.601, 10.924], [4.888, 9.357, 11.996], [0.58, 0.2, 6.33], [4.866, 1.296, 12.215], [1.262, 1.297, 7.333], [8.175, 3.65, 7.762], [7.003, 2.709, 5.522], [6.852, 3.25, 10.026], [2.511, 5.207, 11.052], [0.353, 3.848, 6.173], [1.536, 0.612, 8.761], [5.041, 6.431, 7.24], [2.898, 2.776, 11.735], [3.737, 4.37, 6.403], [4.932, 7.82, 11.426], [5.783, 1.675, 5.832], [3.136, 2.977, 5.838], [0.332, 1.259, 11.121], [4.432, 2.27, 5.105], [0.53, 6.387, 15.12], [7.929, 3.869, 6.175], [3.56, 5.786, 10.021], [1.266, 0.232, 10.298], [6.676, 9.743, 7.789], [6.801, 7.912, 6.047], [5.627, 1.62, 7.466], [6.175, 0.134, 5.39], [5.048, 5.122, 10.114], [0.434, 5.36, 6.79], [0.163, 8.031, 6.096], [10.183, 8.451, 9.282], [0.546, 9.289, 10.353], [5.847, 4.118, 12.396], [4.725, 7.075, 12.845], [0.928, 6.899, 7.003], [2.892, 5.455, 8.58], [7.207, 5.324, 6.065], [5.813, 10.657, 11.555], [8.597, 2.703, 13.955], [2.613, 4.691, 13.568], [9.139, 4.168, 14.3], [2.043, 6.644, 13.853], [1.866, 0.756, 20.455], [10.61, 8.861, 22.466], [7.076, 8.445, 18.647], [3.948, 1.389, 16.696], [3.613, 2.173, 20.939], [3.829, 6.748, 15.203], [10.643, 10.278, 18.094], [7.114, 0.803, 22.41], [0.964, 10.243, 15.295], [10.611, 7.421, 20.942], [7.263, 10.432, 12.213], [3.643, 2.821, 18.728], [8.848, 3.467, 18.345], [5.362, 8.536, 20.652], [3.305, 10.466, 18.132], [0.398, 6.484, 17.126], [10.405, 4.792, 18.035], [5.362, 10.009, 22.04], [8.873, 6.008, 20.456], [3.612, 0.804, 22.412], [8.859, 8.534, 20.654], [1.811, 9.271, 18.593], [1.82, 2.122, 16.773], [9.292, 1.282, 14.487], [7.108, 8.862, 22.468], [5.362, 3.287, 20.648], [7.114, 6.052, 22.411], [5.363, 4.759, 22.039], [1.706, 3.477, 18.217], [10.633, 7.782, 18.858], [10.615, 6.052, 22.416], [3.613, 6.054, 22.413], [3.613, 8.864, 22.466], [8.874, 0.756, 20.456], [1.865, 6.006, 20.456], [10.615, 0.802, 22.413], [4.807, 8.46, 14.509], [10.64, 2.426, 18.913], [8.863, 3.285, 20.653], [5.147, 3.144, 16.623], [1.847, 8.007, 17.022], [2.232, 5.301, 17.343], [1.862, 8.534, 20.655], [8.69, 10.04, 16.468], [5.609, 3.849, 18.427], [3.611, 7.424, 20.941], [7.11, 7.423, 20.942], [1.863, 10.009, 22.041], [2.644, 8.65, 13.801], [7.402, 4.813, 17.921], [3.629, 8.002, 18.9], [5.367, 0.76, 20.455], [10.614, 3.612, 22.463], [8.863, 10.008, 22.041], [7.111, 3.613, 22.465], [1.865, 3.284, 20.652], [1.865, 4.758, 22.04], [9.0, 8.952, 18.146], [3.615, 3.612, 22.465], [6.439, 5.142, 14.895], [3.559, 6.81, 17.178], [7.112, 2.175, 20.94], [9.131, 2.52, 16.726], [9.054, 7.374, 16.913], [8.866, 4.758, 22.04], [5.223, 9.479, 18.412], [7.084, 2.503, 18.908], [10.288, 0.959, 16.373], [10.614, 2.171, 20.939], [5.364, 6.009, 20.454], [9.266, 8.774, 13.709], [5.606, 11.047, 17.382], [5.02, 5.66, 17.777], [6.827, 7.907, 14.531], [6.879, 6.662, 16.673], [3.646, 10.242, 15.389], [2.366, 0.792, 13.363], [4.121, 2.296, 14.588], [6.112, 10.309, 14.636], [5.103, 8.317, 16.712], [0.706, 6.635, 12.497], [5.304, 3.731, 14.441], [7.874, 9.852, 14.248], [9.293, 6.208, 13.387]]}, "notes_on_the_results": {"known_limit": "Where our DFT code holds a lanthanide's 4f shell in the core, it uses pslibrary's PAW files with an added f projector. That projector was set by agreement with VASP, so a repeat in VASP isn't wholly independent. "}, "run_times": ["melt and quench of 2 cells with the learned potential PET-MAD, 64 runs (157 atoms): 1,991 to 5,179 s each on 4 vCPUs (AMD EPYC, Intel Xeon).", "r²SCAN relaxation in our DFT code, 126 runs (157 atoms): 367 to 2,082 s each on 16 vCPUs (AMD EPYC, Intel Xeon).", "HSE06 single point in our DFT code, 4 runs (157 atoms): 545 to 947 s each on 16 vCPUs (AMD EPYC)."]}